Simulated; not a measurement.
{"formula": "C9H4ClErN2O8", "space_group": "P-1", "property": "relaxed structure and formation energy", "method": {"name": "r²SCAN+rVV10", "program": "our DFT code", "known_error": "On molecular and organic crystals with hydrogen in our tests, none with a Hubbard U, it put 14 formation energies 0.1 eV per atom below their measured enthalpies, and made volumes 5% too small, on average. Its competing phases and elements may have used any of our builds. Put on one zero, their energies agreed within 0.13 meV per atom in nine of ten, but about one magnetic run in fifty ended in another state."}, "notes": ["DFT took every step of the relaxation. No distortion of lower symmetry was looked for, except any that an order of spins or orbitals brings, so the crystal may be unstable against one.", "The hull is built from a list of measured and predicted phases of these elements, in the same method. Most of those were relaxed by a learned potential and then loosely by DFT, which in a few left the potential's cell as it was.", "An organic compound can lie far above the hull and still keep, since its bonds change only over high barriers.", "The groups are judged by their atoms' distances, and leave out bonds to metals.", "A label such as C1 counts that element's sites, in the structure's order.", "Our list of phases has no other structure of this formula, so none was compared.", "Er is calculated as trivalent, with its 4f electrons held in the core, so their moment and levels are left out. Its PAW file is pslibrary's, regenerated with an added f projector that was set by agreement with VASP.", "Holding 4f in the core leaves false steps in formation energy from one lanthanide to the next. In our tests against measurement, and relative to La₂O₃, the sesquioxides in plain r²SCAN are bound too weakly by 0.4 eV for each Pr, 0.25 for Nd and 0.1 for Sm, and too strongly by up to 0.1 for Tb to Er and 0.2 for Tm. Gd's and Lu's, with 4f in the valence, are 0.15 and 0.2 too weak on that scale. The steps are smaller in alloys. The energy above the hull mostly cancels these steps. A frozen 4f shell overstates the lanthanides' contraction. In our r²SCAN tests against measured cells, insulators' volumes were typically 2% too large with Pr or Nd and 1 to 2% too small with Dy to Tm, against 0.5% too large with Y, La or Lu.", "The gap in r²SCAN+rVV10 is usually too narrow, but the 4f levels that are left out, above all Pr's and Tb's, can really lie inside a wide gap, and make the real one narrower still."], "structure": {"cell": {"a": 6.908, "b": 7.951, "c": 11.172, "alpha": 101.61, "beta": 109.79, "gamma": 96.83}, "sites": [["Er", "2i", 0.1469, 0.3278, 0.0558], ["C", "2i", 0.0932, 1.0034, 0.1911], ["C", "2i", 0.1699, 0.9586, 0.3204], ["C", "2i", 0.2037, 0.0989, 0.4272], ["C", "2i", 0.1986, 0.6384, 0.2364], ["C", "2i", 0.2063, 0.791, 0.339], ["C", "2i", 0.269, 0.073, 0.5532], ["C", "2i", 0.2755, 0.7661, 0.466], ["C", "2i", 0.3038, 0.9062, 0.5697], ["C", "2i", 0.3847, 0.0972, 0.7592], ["O", "2i", 0.0714, 0.0893, 0.9009], ["O", "2i", 0.1278, 0.6314, 0.1112], ["O", "2i", 0.1697, 0.719, 0.9013], ["O", "2i", 0.1914, 0.1419, 0.183], ["O", "2i", 0.1943, 0.5433, 0.7117], ["O", "2i", 0.2607, 0.5052, 0.2672], ["O", "2i", 0.2908, 0.4527, 0.9104], ["O", "2i", 0.5, 0.6982, 0.8936], ["N", "2i", 0.3198, 0.1895, 0.6736], ["N", "2i", 0.3758, 0.9265, 0.7032], ["H", "2i", 0.1813, 0.2267, 0.4118], ["H", "2i", 0.3103, 0.6408, 0.48], ["H", "2i", 0.4452, 0.8419, 0.7516], ["H", "2i", 0.4402, 0.1471, 0.8648], ["Cl", "2i", 0.2837, 0.5985, 0.8504]], "relaxed_in": "r²SCAN+rVV10", "before_relaxation": {"source": "a measured one from the Crystallography Open Database", "space_group": "P-1", "cell": {"a": 6.872, "b": 7.886, "c": 10.959, "alpha": 101.53, "beta": 106.68, "gamma": 95.55}, "sites": [["Er", "2i", 0.1611, 0.3236, 0.0526], ["C", "2i", 0.0936, 0.997, 0.1915], ["C", "2i", 0.166, 0.9572, 0.3239], ["C", "2i", 0.1948, 0.1002, 0.4278], ["C", "2i", 0.2037, 0.6357, 0.2409], ["C", "2i", 0.21, 0.7911, 0.3468], ["C", "2i", 0.2632, 0.0757, 0.5538], ["C", "2i", 0.2795, 0.7686, 0.4744], ["C", "2i", 0.306, 0.9141, 0.5774], ["C", "2i", 0.3824, 0.105, 0.7657], ["O", "2i", 0.0752, 0.084, 0.8899], ["O", "2i", 0.124, 0.6308, 0.1186], ["O", "2i", 0.1324, 0.7052, 0.8848], ["O", "2i", 0.2047, 0.1185, 0.174], ["O", "2i", 0.2286, 0.5286, 0.7114], ["O", "2i", 0.2849, 0.508, 0.2713], ["O", "2i", 0.2996, 0.4536, 0.9189], ["O", "2i", 0.4892, 0.7166, 0.8999], ["N", "2i", 0.3115, 0.1915, 0.6753], ["N", "2i", 0.3803, 0.9389, 0.7123], ["H", "2i", 0.169, 0.2093, 0.4133], ["H", "2i", 0.3072, 0.6604, 0.4902], ["H", "2i", 0.4184, 0.8601, 0.7539], ["H", "2i", 0.428, 0.1546, 0.8555], ["Cl", "2i", 0.2848, 0.5996, 0.8524]]}}, "values": {"formation_energy_eV_per_atom": -0.644, "energy_above_hull_meV_per_atom": 513, "band_gap_eV": 3.2, "gap_is_direct": true, "least_direct_gap_eV": 3.2, "density_g_per_cm3": 2.82, "volume_Å3_per_atom": 11.08, "magnetic_order_without_4f_moments": "none", "covalent_groups_of_non_metals_per_formula_unit": {"C9H4N2O4": 1, "ClO4": 1}, "dimensions_of_bonding": 2, "is_polar": false, "nearest_neighbours_Å": {"N–H": 1.01, "C–H": 1.08, "C–O": 1.26, "C–N": 1.31, "C–C": 1.38, "O–Cl": 1.41, "Er–O": 2.17}, "neighbours": {"Er": "8 O at 2.17 to 2.47 Å", "C1 and C4": "2 O at 1.26 to 1.30 Å (116 to 123° apart) and 1 C at 1.47 to 1.49 Å", "C2 and C5": "3 C at 1.39 to 1.49 Å", "C3 and C7": "1 H at 1.08 Å and 2 C at 1.38 to 1.40 Å (C–C–C 118 to 119°)", "C6 and C8": "1 N at 1.37 to 1.38 Å and 2 C at 1.38 to 1.41 Å", "C9": "1 H at 1.08 Å and 2 N at 1.31 and 1.36 Å (N–C–N 114°)", "O1, O4 and O6": "1 C at 1.26 Å and 1 Er at 2.17 to 2.31 Å", "O2": "1 C at 1.30 Å and 2 Er at 2.28 and 2.40 Å", "O3, O7 and O8": "1 Cl at 1.45 to 1.47 Å and 1 Er at 2.36 to 2.47 Å", "O5": "1 Cl at 1.41 Å", "N1": "2 C at 1.31 and 1.38 Å (104° apart)", "N2": "1 H at 1.01 Å and 2 C at 1.36 and 1.37 Å (C–N–C 107°)", "H1, H2 and H4": "1 C at 1.08 Å", "H3": "1 N at 1.01 Å, facing 1 O at 2.10 Å (N–H···O 155°)", "Cl": "4 O at 1.41 to 1.47 Å"}, "shortest_distances_of_other_pairs_Å": {"Er–C": 2.76, "Er–Er": 3.76}, "lowest_mixture_of_other_formulas": [{"formula": "Er2(CO3)3", "space_group": "I2_13", "share_of_atoms": 0.28, "formation_energy_eV_per_atom": -2.482, "structure_is_by_analogy": true}, {"formula": "NH4Cl", "space_group": "P-43m", "share_of_atoms": 0.24, "formation_energy_eV_per_atom": -0.706, "structure_is_from": "the Materials Project"}, {"formula": "C", "share_of_atoms": 0.23}, {"formula": "CO2", "space_group": "Pa-3", "share_of_atoms": 0.21, "formation_energy_eV_per_atom": -1.384, "structure_is_from": "the Materials Project"}, {"formula": "N2", "space_group": "P4_2/mnm", "share_of_atoms": 0.04, "formation_energy_eV_per_atom": -0.047, "structure_is_from": "the Materials Project"}], "energy_above_that_mixture_meV_per_atom": 513}, "measured": ["Measured at 298 K: a = 6.872 Å, b = 7.886 Å, c = 10.959 Å, α = 101.53°, β = 106.68° and γ = 95.55° (Hong et al., CrystEngComm, 2013; COD 7209851). The relaxed volume is 0.7% larger. In the measured cell, the relaxed fractional coordinates put every atom within 0.28 Å of its measured place."], "notes_on_the_results": {"notes": ["Through its 8 O, Er shares an edge with 1 Er, and corners with 3 Cl. Through its 4 O, Cl shares corners with 3 Er. That count leaves out C and N.", "The strongest bonds, judged by their lengths, form layers, and the shortest contact between those is O–H at 2.10 Å. Between atoms other than H it is O–N at 2.99 Å.", "Started from a learned potential's guess instead, DFT ends with 50 of the 50 atoms over 0.15 Å from the places that are given, by up to 1.58 Å for O, in a cell that is strained by up to 21%. That is 96 meV higher for all 50 atoms together, though on another k-mesh.", "The formation energy is relative to hcp Er (taken without spin, though weak 5d moments would lower that metal by about 20 meV per atom in r²SCAN with 4f frozen), graphite, O₂ molecules, N₂ molecules, H₂ molecules and Cl₂ molecules.", "No moments survive from a start with parallel spins.", "The band gap is direct, at the zone-boundary point k = (0, 0.5, 0). Here k is in the reciprocal axes of the conventional cell."]}, "run_times": {"relaxation_and_ground_state": ["The learned potential PET-OMat, first guess at the structure, which DFT may not use (50 atoms): 24 s on 4 vCPUs (Intel Xeon).", "Our DFT code, r²SCAN+rVV10 single point, 2 runs (50 atoms, spin-polarised): 17 s (18 k-points) and 18 s (20 k-points) on 16 vCPUs (AMD EPYC).", "Our DFT code, r²SCAN+rVV10 relaxation, 7 runs (50 atoms): from 20 s (18 k-points, 2 steps) to 2.2 min (24 k-points, 8 steps) on 16 vCPUs, summing to 5.3 min.", "Our DFT code, r²SCAN+rVV10 single point with band energies, 2 runs (50 atoms, 24 k-points): 17 s (bands at 24 k-points) and 50 s (bands at 106 k-points) on 16 vCPUs (AMD EPYC).", "Together these used 1.9 vCPU-hours."]}}